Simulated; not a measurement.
{"material": "Hg₀.₁₈₇₅Zn₀.₈₁₂₅S₀.₂₅Se₀.₇₅/Ge on Ge(110)", "family": "junctions between semiconductors of different families", "design": {"substrate": "Ge", "face": "110", "first": "Hg0.1875Zn0.8125S0.25Se0.75", "second": "Ge"}, "junction": "Hg₀.₁₈₇₅Zn₀.₈₁₂₅S₀.₂₅Se₀.₇₅/Ge on Ge(110)", "substrate": "Ge", "face": "110", "method": "VASP. Each layer is strained to the substrate's lattice and relaxed in r²SCAN+rVV10. Its band edges are HSE06's, plus the shift that spin–orbit coupling gives the valence edge in r²SCAN. A superlattice of the two, relaxed in r²SCAN, lines them up. An alloy's conduction edge is the centre of its lowest unfolded valley. Its valence edge comes from the centre of its cell's three top levels, split again by the standard three-band formula, with its parents' calculated splitting under this strain and the cell's own strength of spin–orbit coupling.", "check_against_measurements": {"summary": "Against 14 measured junctions between families, the barrier for holes missed by 0.38 eV on average and by up to 0.75. Ten have germanium or its tin alloy as one side, six of them from one laboratory, and all ten steps came out too large in size. Only two join a III–V to a II–VI, and both came out about 0.2 eV too small. The other two, with silicon and copper chloride, came out 0.6 eV too small, and silicon-rich layers were left out of these rules after that was seen. Ten were measured on (001), where the offset depends on the interface's make-up, and all were calculated on (110). Barriers for electrons missed by 0.34 on average, their changes were no better than predicting none, and the gaps weren't scored.", "properties": {"barrier for holes": {"bar": "missed, with values 0.38 eV off on average against a bar of 0.34, though its error in a change is 0.17 where predicting no change has 0.49", "least_change_taken_as_resolved": "0.65 eV"}}, "failed": {"barrier for electrons": "an error in a change of 0.34 eV, against a bar of 0.17 and 0.33 for predicting no change"}}, "limits": "The atoms are at rest and the interfaces abrupt. Each layer is taken as coherent and uniform, whether or not it could be grown so. This method's gaps are mostly too small, by up to about 0.3 eV in cubic III–V compounds, 0.5 in cubic II–VI ones and 0.9 in ZnO, so it can close a narrow gap that is really open. Real interfaces between families mix and dope each other, which is left out. Against the centre of the top levels in cells of 256 atoms, in r²SCAN without spin–orbit coupling, an alloy's valence edge was mostly within 0.04 eV, but up to 0.12 too low in alloys of very unlike anions, whose highest, partly localised level lay up to 0.18 above it. The small cell also mixes the valleys, so the conduction edge can lie 0.3 eV above the cell's lowest level, and is then uncertain by about 0.1.", "definition": "A barrier is the step in energy that a carrier meets in passing from the first layer into the second, as the mean of the superlattice's two interfaces. For electrons it is the second layer's conduction edge less the first's, and for holes the first layer's valence edge less the second's.", "barriers_eV": {"HSE06": {"electrons": 0.189, "holes": -1.3}, "HSE06 with spin–orbit coupling": {"electrons": 0.189, "holes": -1.307}}, "alignment_as_calculated": "of type II, with electrons in the first layer and holes in the second, whose edges lie 0.53 eV apart (within the method's error of touching), though its smaller barrier is near enough to zero for the method's error to change the type", "first_layer": {"material": "Hg0.1875Zn0.8125S0.25Se0.75", "cell": "one special quasirandom structure of 32 atoms", "unstrained_a_by_Vegards_law_A": 5.676, "mean_strain_in_plane_percent": -0.46, "strain_along_growth_axis_percent": 0.21, "mean_tensile_stress_in_plane_GPa": -0.5, "mean_bond_lengths_A": {"Hg–S": 2.553, "Hg–Se": 2.621, "Zn–S": 2.351, "Zn–Se": 2.445}, "band_gap_eV": {"HSE06": 1.923, "HSE06 with spin–orbit coupling": 1.835}, "HSE06_valleys_above_conduction_edge_eV": {"Γ": [0.0], "L": [1.4, 1.41, 1.36, 1.38], "X": [1.92, 1.85, 1.77], "Δ": [2.02, 1.97, 1.86]}, "splitting_of_top_two_valence_bands_from_its_parents_under_this_strain_eV": 0.029, "small_cells_own_highest_level_above_the_valence_edge_eV": 0.028, "structure_before_relaxing": {"cell_A": [[7.99, 0.0, 0.0], [0.0, 11.3, 0.0], [0.0, 0.0, 8.049]], "symbols": ["Hg", "S", "Zn", "S", "Zn", "Se", "Zn", "Se", "Hg", "Se", "Zn", "S", "Zn", "Se", "Zn", "S", "Zn", "Se", "Zn", "Se", "Zn", "Se", "Hg", "Se", "Zn", "Se", "Zn", "Se", "Zn", "Se", "Zn", "Se"], "positions_A": [[0.0, 0.0, 1.006], [0.0, 1.412, 3.018], [1.998, 2.825, 3.018], [1.998, 4.238, 1.006], [0.0, 0.0, 5.031], [0.0, 1.412, 7.043], [1.998, 2.825, 7.043], [1.998, 4.238, 5.031], [0.0, 5.65, 1.006], [0.0, 7.062, 3.018], [1.998, 8.475, 3.018], [1.998, 9.888, 1.006], [0.0, 5.65, 5.031], [0.0, 7.062, 7.043], [1.998, 8.475, 7.043], [1.998, 9.888, 5.031], [3.995, 0.0, 1.006], [3.995, 1.412, 3.018], [5.993, 2.825, 3.018], [5.993, 4.238, 1.006], [3.995, 0.0, 5.031], [3.995, 1.412, 7.043], [5.993, 2.825, 7.043], [5.993, 4.238, 5.031], [3.995, 5.65, 1.006], [3.995, 7.062, 3.018], [5.993, 8.475, 3.018], [5.993, 9.888, 1.006], [3.995, 5.65, 5.031], [3.995, 7.062, 7.043], [5.993, 8.475, 7.043], [5.993, 9.888, 5.031]]}, "structure_after_relaxing": {"cell_A": [[7.99, 0.0, 0.0], [0.0, 11.3, 0.0], [0.0, 0.0, 8.044]], "symbols": ["Hg", "S", "Zn", "S", "Zn", "Se", "Zn", "Se", "Hg", "Se", "Zn", "S", "Zn", "Se", "Zn", "S", "Zn", "Se", "Zn", "Se", "Zn", "Se", "Hg", "Se", "Zn", "Se", "Zn", "Se", "Zn", "Se", "Zn", "Se"], "positions_A": [[0.048, -0.017, 1.093], [0.032, 1.504, 3.141], [1.977, 2.827, 3.007], [2.12, 4.106, 1.027], [0.099, -0.018, 4.936], [0.146, 1.387, 6.922], [2.042, 2.885, 7.08], [2.01, 4.243, 5.031], [0.09, 5.65, 1.007], [0.036, 7.212, 3.118], [2.035, 8.586, 3.028], [2.101, 9.761, 1.006], [0.045, 5.698, 5.016], [0.033, 7.196, 6.93], [2.034, 8.597, 6.987], [2.002, 9.89, 4.988], [3.91, -0.087, 1.056], [3.967, 1.367, 3.03], [6.023, 2.728, 3.068], [5.888, 4.211, 1.141], [3.909, -0.064, 5.007], [3.836, 1.242, 7.054], [5.935, 2.794, 6.982], [5.998, 4.365, 4.889], [3.908, 5.627, 1.023], [3.946, 7.076, 3.01], [5.949, 8.467, 3.055], [5.883, 9.791, 1.01], [3.964, 5.699, 5.012], [3.963, 7.055, 7.042], [5.96, 8.483, 6.989], [5.996, 9.94, 5.012]]}}, "second_layer": {"material": "Ge", "cell": "four atoms", "unstrained_a_by_Vegards_law_A": 5.65, "mean_strain_in_plane_percent": 0.0, "strain_along_growth_axis_percent": -0.0, "mean_tensile_stress_in_plane_GPa": -0.1, "mean_bond_lengths_A": {"Ge–Ge": 2.447}, "band_gap_eV": {"HSE06": 0.812, "HSE06 with spin–orbit coupling": 0.716}, "HSE06_valleys_above_conduction_edge_eV": {"L": [-0.0, -0.0, 0.0, 0.0], "Γ": [0.09], "Δ": [0.24, 0.24, 0.24], "X": [0.44, 0.44, 0.44]}, "r2SCAN_splitting_of_top_two_valence_bands_eV": 0.0, "structure_before_relaxing": {"cell_A": [[3.995, 0.0, 0.0], [0.0, 5.65, 0.0], [0.0, 0.0, 3.995]], "symbols": ["Ge", "Ge", "Ge", "Ge"], "positions_A": [[0.0, 0.0, 0.999], [0.0, 1.412, 2.996], [1.998, 2.825, 2.996], [1.998, 4.238, 0.999]]}, "structure_after_relaxing": {"cell_A": [[3.995, 0.0, 0.0], [0.0, 5.65, 0.0], [0.0, 0.0, 3.995]], "symbols": ["Ge", "Ge", "Ge", "Ge"], "positions_A": [[0.0, 0.0, 0.999], [0.0, 1.412, 2.996], [1.998, 2.825, 2.996], [1.998, 4.238, 0.999]]}}, "superlattice_before_relaxing": {"cell_A": [[7.99, 0.0, 0.0], [0.0, 11.3, 0.0], [0.0, 0.0, 32.068]], "symbols": ["Hg", "S", "Zn", "S", "Zn", "Se", "Zn", "Se", "Hg", "Se", "Zn", "S", "Zn", "Se", "Zn", "S", "Zn", "Se", "Zn", "Se", "Zn", "Se", "Hg", "Se", "Zn", "Se", "Zn", "Se", "Zn", "Se", "Zn", "Se", "Hg", "S", "Zn", "S", "Zn", "Se", "Zn", "Se", "Hg", "Se", "Zn", "S", "Zn", "Se", "Zn", "S", "Zn", "Se", "Zn", "Se", "Zn", "Se", "Hg", "Se", "Zn", "Se", "Zn", "Se", "Zn", "Se", "Zn", "Se", "Ge", "Ge", "Ge", "Ge", "Ge", "Ge", "Ge", "Ge", "Ge", "Ge", "Ge", "Ge", "Ge", "Ge", "Ge", "Ge", "Ge", "Ge", "Ge", "Ge", "Ge", "Ge", "Ge", "Ge", "Ge", "Ge", "Ge", "Ge", "Ge", "Ge", "Ge", "Ge", "Ge", "Ge", "Ge", "Ge", "Ge", "Ge", "Ge", "Ge", "Ge", "Ge", "Ge", "Ge", "Ge", "Ge", "Ge", "Ge", "Ge", "Ge", "Ge", "Ge", "Ge", "Ge", "Ge", "Ge", "Ge", "Ge", "Ge", "Ge", "Ge", "Ge", "Ge", "Ge"], "positions_A": [[0.048, 11.283, 1.093], [0.032, 1.504, 3.141], [1.977, 2.827, 3.007], [2.12, 4.106, 1.027], [0.099, 11.282, 4.936], [0.146, 1.387, 6.922], [2.042, 2.885, 7.08], [2.01, 4.243, 5.031], [0.09, 5.65, 1.007], [0.036, 7.212, 3.118], [2.035, 8.586, 3.028], [2.101, 9.761, 1.006], [0.045, 5.698, 5.016], [0.033, 7.196, 6.93], [2.034, 8.597, 6.987], [2.002, 9.89, 4.988], [3.91, 11.213, 1.056], [3.967, 1.367, 3.03], [6.023, 2.728, 3.068], [5.888, 4.211, 1.141], [3.909, 11.236, 5.007], [3.836, 1.242, 7.054], [5.935, 2.794, 6.982], [5.998, 4.365, 4.889], [3.908, 5.627, 1.023], [3.946, 7.076, 3.01], [5.949, 8.467, 3.055], [5.883, 9.791, 1.01], [3.964, 5.699, 5.012], [3.963, 7.055, 7.042], [5.96, 8.483, 6.989], [5.996, 9.94, 5.012], [0.048, 11.283, 9.136], [0.032, 1.504, 11.185], [1.977, 2.827, 11.051], [2.12, 4.106, 9.071], [0.099, 11.282, 12.98], [0.146, 1.387, 14.966], [2.042, 2.885, 15.124], [2.01, 4.243, 13.074], [0.09, 5.65, 9.05], [0.036, 7.212, 11.161], [2.035, 8.586, 11.072], [2.101, 9.761, 9.05], [0.045, 5.698, 13.059], [0.033, 7.196, 14.973], [2.034, 8.597, 15.031], [2.002, 9.89, 13.031], [3.91, 11.213, 9.1], [3.967, 1.367, 11.074], [6.023, 2.728, 11.112], [5.888, 4.211, 9.184], [3.909, 11.236, 13.051], [3.836, 1.242, 15.097], [5.935, 2.794, 15.026], [5.998, 4.365, 12.932], [3.908, 5.627, 9.066], [3.946, 7.076, 11.053], [5.949, 8.467, 11.098], [5.883, 9.791, 9.054], [3.964, 5.699, 13.056], [3.963, 7.055, 15.086], [5.96, 8.483, 15.033], [5.996, 9.94, 13.055], [7.99, 0.0, 17.086], [7.99, 1.412, 19.084], [1.998, 2.825, 19.084], [1.998, 4.238, 17.086], [7.99, 0.0, 21.081], [7.99, 1.412, 23.079], [1.998, 2.825, 23.079], [1.998, 4.238, 21.081], [7.99, 0.0, 25.076], [7.99, 1.412, 27.074], [1.998, 2.825, 27.074], [1.998, 4.238, 25.076], [7.99, 0.0, 29.071], [7.99, 1.412, 31.069], [1.998, 2.825, 31.069], [1.998, 4.238, 29.071], [7.99, 5.65, 17.086], [7.99, 7.062, 19.084], [1.998, 8.475, 19.084], [1.998, 9.888, 17.086], [7.99, 5.65, 21.081], [7.99, 7.062, 23.079], [1.998, 8.475, 23.079], [1.998, 9.888, 21.081], [7.99, 5.65, 25.076], [7.99, 7.062, 27.074], [1.998, 8.475, 27.074], [1.998, 9.888, 25.076], [7.99, 5.65, 29.071], [7.99, 7.062, 31.069], [1.998, 8.475, 31.069], [1.998, 9.888, 29.071], [3.995, 0.0, 17.086], [3.995, 1.412, 19.084], [5.993, 2.825, 19.084], [5.993, 4.238, 17.086], [3.995, 0.0, 21.081], [3.995, 1.412, 23.079], [5.993, 2.825, 23.079], [5.993, 4.238, 21.081], [3.995, 0.0, 25.076], [3.995, 1.412, 27.074], [5.993, 2.825, 27.074], [5.993, 4.238, 25.076], [3.995, 0.0, 29.071], [3.995, 1.412, 31.069], [5.993, 2.825, 31.069], [5.993, 4.238, 29.071], [3.995, 5.65, 17.086], [3.995, 7.062, 19.084], [5.993, 8.475, 19.084], [5.993, 9.888, 17.086], [3.995, 5.65, 21.081], [3.995, 7.062, 23.079], [5.993, 8.475, 23.079], [5.993, 9.888, 21.081], [3.995, 5.65, 25.076], [3.995, 7.062, 27.074], [5.993, 8.475, 27.074], [5.993, 9.888, 25.076], [3.995, 5.65, 29.071], [3.995, 7.062, 31.069], [5.993, 8.475, 31.069], [5.993, 9.888, 29.071]]}, "superlattice_after_relaxing": {"cell_A": [[7.99, 0.0, 0.0], [0.0, 11.3, 0.0], [0.0, 0.0, 32.068]], "symbols": ["Hg", "S", "Zn", "S", "Zn", "Se", "Zn", "Se", "Hg", "Se", "Zn", "S", "Zn", "Se", "Zn", "S", "Zn", "Se", "Zn", "Se", "Zn", "Se", "Hg", "Se", "Zn", "Se", "Zn", "Se", "Zn", "Se", "Zn", "Se", "Hg", "S", "Zn", "S", "Zn", "Se", "Zn", "Se", "Hg", "Se", "Zn", "S", "Zn", "Se", "Zn", "S", "Zn", "Se", "Zn", "Se", "Zn", "Se", "Hg", "Se", "Zn", "Se", "Zn", "Se", "Zn", "Se", "Zn", "Se", "Ge", "Ge", "Ge", "Ge", "Ge", "Ge", "Ge", "Ge", "Ge", "Ge", "Ge", "Ge", "Ge", "Ge", "Ge", "Ge", "Ge", "Ge", "Ge", "Ge", "Ge", "Ge", "Ge", "Ge", "Ge", "Ge", "Ge", "Ge", "Ge", "Ge", "Ge", "Ge", "Ge", "Ge", "Ge", "Ge", "Ge", "Ge", "Ge", "Ge", "Ge", "Ge", "Ge", "Ge", "Ge", "Ge", "Ge", "Ge", "Ge", "Ge", "Ge", "Ge", "Ge", "Ge", "Ge", "Ge", "Ge", "Ge", "Ge", "Ge", "Ge", "Ge", "Ge", "Ge"], "positions_A": [[0.062, 11.441, 0.852], [0.028, 1.288, 3.204], [1.953, 2.607, 3.029], [2.079, 3.983, 1.078], [0.09, 11.072, 4.969], [0.135, 1.199, 6.941], [2.029, 2.696, 7.069], [2.005, 4.058, 5.026], [0.071, 5.683, 0.785], [0.037, 7.002, 3.13], [2.019, 8.389, 3.061], [2.077, 9.706, 1.073], [0.043, 5.507, 5.022], [0.025, 6.987, 6.953], [2.029, 8.385, 7.001], [1.997, 9.692, 5.014], [3.919, 11.194, 0.98], [3.958, 1.187, 3.077], [6.032, 2.501, 3.06], [5.919, 4.013, 1.093], [3.902, 11.035, 5.026], [3.835, 1.065, 7.052], [5.931, 2.624, 6.923], [5.992, 4.189, 4.829], [3.916, 5.505, 1.001], [3.948, 6.9, 3.037], [5.966, 8.26, 3.072], [5.922, 9.732, 1.091], [3.956, 5.51, 5.022], [3.96, 6.851, 7.058], [5.954, 8.277, 6.994], [5.986, 9.741, 5.023], [0.03, 11.105, 9.151], [0.029, 1.318, 11.204], [1.974, 2.63, 11.002], [2.105, 3.924, 9.05], [0.08, 11.093, 12.983], [0.08, 1.214, 15.007], [1.989, 2.774, 15.104], [1.993, 4.051, 13.003], [0.068, 5.47, 9.094], [0.033, 7.029, 11.214], [2.03, 8.399, 11.038], [2.088, 9.578, 9.035], [0.017, 5.474, 13.079], [0.006, 6.989, 15.044], [1.991, 8.529, 15.028], [1.988, 9.722, 12.974], [3.904, 11.024, 9.078], [3.96, 1.174, 11.057], [6.015, 2.53, 11.077], [5.879, 4.008, 9.153], [3.91, 11.041, 13.032], [3.909, 1.221, 15.005], [5.989, 2.938, 15.292], [5.994, 4.137, 12.898], [3.903, 5.428, 9.081], [3.937, 6.885, 11.058], [5.944, 8.267, 11.071], [5.874, 9.597, 9.042], [3.974, 5.465, 13.032], [3.987, 6.994, 15.003], [5.995, 8.48, 15.104], [5.995, 9.755, 13.003], [8.008, 0.023, 17.154], [8.002, 1.605, 19.042], [2.004, 3.027, 19.079], [2.0, 4.285, 16.984], [7.992, 0.19, 21.053], [7.997, 1.594, 23.059], [2.007, 3.0, 23.099], [2.004, 4.406, 21.097], [7.998, 0.177, 25.047], [7.993, 1.573, 27.049], [1.997, 2.996, 27.114], [2.002, 4.411, 25.104], [7.997, 0.162, 29.042], [8.007, 1.642, 30.963], [2.079, 2.927, 31.041], [2.027, 4.45, 29.105], [8.054, 5.766, 17.189], [8.007, 7.281, 19.104], [2.002, 8.69, 19.112], [2.001, 9.914, 17.006], [7.995, 5.817, 21.07], [8.0, 7.244, 23.056], [2.007, 8.659, 23.096], [2.004, 10.088, 21.106], [8.0, 5.829, 25.045], [7.994, 7.229, 27.036], [1.996, 8.647, 27.113], [2.002, 10.063, 25.106], [7.998, 5.833, 29.029], [8.008, 7.282, 30.973], [2.076, 8.579, 31.073], [2.028, 10.083, 29.114], [3.982, 0.026, 17.156], [3.992, 1.603, 19.047], [5.996, 3.008, 19.143], [5.995, 4.478, 17.214], [4.007, 0.188, 21.058], [4.003, 1.587, 23.068], [5.997, 2.998, 23.127], [5.998, 4.403, 21.137], [4.002, 0.174, 25.065], [4.006, 1.603, 27.049], [6.007, 3.009, 27.112], [6.004, 4.419, 25.111], [3.996, 0.212, 29.042], [3.983, 1.4, 31.16], [5.918, 2.882, 31.0], [5.972, 4.446, 29.105], [3.936, 5.769, 17.171], [3.985, 7.28, 19.098], [5.996, 8.675, 19.082], [5.994, 9.946, 17.001], [4.001, 5.817, 21.07], [4.0, 7.237, 23.067], [5.999, 8.652, 23.09], [5.999, 10.066, 21.091], [4.001, 5.827, 25.07], [4.005, 7.259, 27.05], [6.007, 8.658, 27.098], [6.002, 10.065, 25.092], [3.996, 5.88, 29.05], [3.98, 7.042, 31.19], [5.92, 8.526, 31.027], [5.97, 10.075, 29.108]]}, "run_times": ["r²SCAN+rVV10 relaxation of a strained layer in VASP, 2 runs (4 to 32 atoms): 65 to 1,650 s each on 16 vCPUs (AMD EPYC, Intel Xeon).", "r²SCAN and HSE06 levels of a strained layer in VASP, 2 runs (4 to 32 atoms): 246 to 2,577 s each on 16 vCPUs (AMD EPYC, Intel Xeon).", "r²SCAN levels of a strained layer, without and with spin–orbit coupling, in VASP, 2 runs (4 to 32 atoms): 62 to 495 s each on 16 vCPUs (AMD EPYC, Intel Xeon).", "r²SCAN relaxation of the superlattice in VASP, 3 runs (128 atoms): 2,421 to 4,432 s each on 60 vCPUs (AMD EPYC)."]}